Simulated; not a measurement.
{"formula": "Rb2Be2Si2O7", "space_group": "Pnn2", "property": "second-order optical susceptibility", "method": {"name": "r²SCAN perturbation theory to third order, for the electrons at low frequency with the ions held", "program": "The DFT code, with our own scripts for the figures over directions", "known_error": "In our tests on 17 crystals with gaps over 1.5 eV in r²SCAN, a main entry was typically 15% from the one measured with infrared light and at worst 3 times it, in NaNO₂, and small entries were far rougher."}, "notes": ["The response has local fields but no excitons, and keeps r²SCAN's own gap, which is about 5.1 eV on its k-mesh, though a mesh can miss the band edges.", "d is half of χ⁽²⁾, in Voigt's notation with x, y and z along a, b and c. Symmetry, and Kleinman's at low frequency, gives the entries that aren't listed, and all change sign in the inverted crystal.", "A powder's d is Kurtz and Perry's root mean square over orientations, which ignores phase matching. The largest d is a size, without its sign.", "Miller's ratio is the powder's d over the cube of the mean linear susceptibility.", "The remaining notes are on the crystal's structure and ground state.", "The gap in r²SCAN is typically 20 to 30% too narrow, by our tests."], "values": {"powder_d_pm_per_V": 0.1, "largest_d_with_pump_and_harmonic_polarised_alike_pm_per_V": 0.15, "light_polarised_for_that_d": "at θ = 52° from z and φ = 90° from x", "d_pm_per_V": {"d32": 0.13, "d31": -0.09, "d33": 0.04}, "refractive_indices_for_light_polarised": {"along a": 1.555, "along b": 1.538, "along c": 1.555}, "miller_ratio_pm_per_V": 0.035}, "structure": {"cell": {"a": 5.146, "b": 8.307, "c": 8.917}, "sites": [["Rb", "2a", 0, 0, 0], ["Rb", "2b", 0, 0.5, 0.0518], ["Be", "4c", 0.0026, 0.257, 0.6869], ["Si", "4c", 0.0022, 0.1976, 0.3561], ["O", "2a", 0, 0, 0.3665], ["O", "4c", 0.0765, 0.2634, 0.5208], ["O", "4c", 0.215, 0.2461, 0.8064], ["O", "4c", 0.2166, 0.2499, 0.2334]], "relaxed_in": "r²SCAN", "starting_structure": "a calculated one from the Materials Project"}, "ground_state": {"method": "r²SCAN", "program": "dft", "energy_above_hull_meV_per_atom": 2, "magnetic_order": "none"}, "run_times": {"this_property": ["r²SCAN DFPT Raman tensors and χ⁽²⁾ with their ground state (26 atoms, 12 k-points, 36-point k-mesh for the density and further k-points of its own for the field's response): 66 s on 16 vCPUs (AMD EPYC)."]}}